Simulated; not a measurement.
{"formula": "Na2CoH2F8", "space_group": "C2/m", "property": "magnetic ground state among collinear orders", "method": {"name": "r²SCAN+U (U = 2.3 eV on Co)", "program": "dft", "known_error": "On oxides and halides with a U in our tests, it told rightly whether a magnet has a net moment or is an antiferromagnet in 158 of 184, missed measured ordered moments by 0.3 μB on average, and gave an order to 10 of 11 that really have none. Its competing phases and elements may have used any of our builds. Put on one zero, their energies agreed within 0.13 meV per atom in nine of ten, but about one magnetic run in fifty ended in another state."}, "notes": ["The moments are spins alone, and a site's is that within a sphere whose radius is about 0.4 of its atom's shortest bond.", "A label such as F1 counts that element's sites, in the structure's order.", "In our tests on five chlorides and bromides, the gap in r²SCAN with a U was up to 1.5 eV too narrow. We have tested no fluoride, whose gap may be several eV too narrow."], "caution": "Some of these results are doubtful; see the notes after them.", "structure": {"cell": {"a": 7.333, "b": 7.832, "c": 5.279, "beta": 114.86}, "sites": [["Na", "4g", 0, 0.2613, 0], ["Co", "2c", 0, 0, 0.5], ["H", "4i", 0.3468, 0, 0.287], ["F", "4i", 0.1371, 0, 0.2808], ["F", "4i", 0.4558, 0, 0.2314], ["F", "8j", 0.1583, 0.1602, 0.7198]], "relaxed_in": "r²SCAN+U (U = 2.3 eV on Co)", "starting_structure": "a guess, made by putting other elements into another crystal's structure, and relaxing or resizing it with learned potentials"}, "values": {"magnetic_order": "ferromagnetic", "kind_of_order_is_decided_in_this_method": false, "net_moment_μB_per_formula_unit": 1.0, "magnetisation_T": 0.085, "site_moments_μB": {"Co": 0.85, "F1": -0.03, "F3": 0.03}}, "ground_state": {"method": "r²SCAN+U", "program": "dft", "energy_above_hull_meV_per_atom": 0}, "notes_on_the_results": {"notes": ["The lowest orders that were compared lie within 1 meV per magnetic atom of each other, so in this method the crystal would order only below about 10 K, if at all, unless other pairs of spins couple more strongly.", "The magnetic order is undecided, since the lowest states are too close to rank with confidence. One of them has opposed spins and no net moment, and the values are for another.", "This is the lowest state found from 11 collinear starts. With the full k-points, and relaxed only where that promised a gain, the best other state, in which the share of Co–Co pairs that are opposed is all at 5.28 Å and none at 5.36 Å, lies within 0.1 meV per Co of it. The gap depends on the order: in r²SCAN+U and on the same k-points, another state, with opposed spins and no net moment, has a gap that is 0.07 eV wider.", "The electrons with a U may settle in several states, and this is the lowest that a search found in this cell. With parallel spins, the high-spin state, with moments of up to 3.4 μB, lies 34 meV per atom higher."]}}